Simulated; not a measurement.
{"formula": "CrFeCo2", "space_group": "P4/mmm", "property": "plasma frequency and Fermi velocity", "method": {"name": "r²SCAN", "program": "The DFT code and BoltzTraP2 26.3.1", "known_error": "In our tests on 28 metals, its plasma frequencies missed the measured ones by 13% in the median and were mostly too high, most of all in the magnets Fe and FeSn, at 1.7 and 2.6 times the measured."}, "notes": ["BoltzTraP2 interpolated the bands from 385 irreducible k-points. The sums over the Fermi surface are at 300 K, without spin–orbit coupling. The plasma frequency is Drude's, unscreened. All electrons are taken to have one mean free path λ, which isn't calculated. Correlations that make electrons heavier are left out.", "These are the figures of the magnetic order that is given, and can change much with that order.", "The remaining notes are on the crystal's structure and ground state.", "r²SCAN puts the magnetic metals Cr, Fe and Co too low in energy beside many of their compounds, so one that has been made can seem unstable, most of all where that element is among its competing phases.", "r²SCAN can give a metal moments that are too large, or that the real one lacks, and can choose the wrong order."], "values": {"plasma_frequency_eV": 3.95, "rms_fermi_velocity_1e5_m_per_s": 3.14, "resistivity_times_mean_free_path_1e-16_ohm_m2": 11.9, "lowest_plasma_frequency_eV": 3.93, "highest_plasma_frequency_eV": 3.98, "resistivity_times_mean_free_path_along_best_axis_1e-16_ohm_m2": 11.2, "resistivity_times_mean_free_path_along_worst_axis_1e-16_ohm_m2": 12.3, "spin_polarisation_of_current_percent": -35}, "structure": {"cell": {"a": 3.569, "c": 3.584}, "sites": [["Cr", "1a", 0, 0, 0], ["Fe", "1c", 0.5, 0.5, 0], ["Co", "2e", 0, 0.5, 0.5]], "relaxed_in": "r²SCAN", "starting_structure": "a calculated one from the Alexandria database"}, "ground_state": {"method": "r²SCAN", "program": "dft", "energy_above_hull_meV_per_atom": 203, "magnetic_order": "ferrimagnetic"}, "notes_on_the_results": {"notes": ["The plasma frequency is 3.93 eV in the ab plane and 3.98 along c, with a root mean square of 3.95.", "The resistivity times λ is 12.3 × 10⁻¹⁶ Ω m² in the ab plane and 11.2 along c, with a harmonic mean of 11.9.", "The mean plasma frequency is 2.25 eV for the majority spin and 3.24 eV for the minority spin, which add in squares. In these sums the two spins have 0.03 and 0.66 states per eV and atom, with root-mean-square velocities of 8.42 and 2.64 × 10⁵ m/s. With one relaxation time, the current's spin polarisation is 35%, in favour of the minority spin."]}, "run_times": {"this_property": ["r²SCAN single point with band energies (4 atoms, 4,394 k-points, bands at 150 k-points, spin-polarised): 20 s on 4 vCPUs (AMD EPYC).", "r²SCAN single point with band energies, 2 runs (4 atoms, 4,394 k-points, spin-polarised): 12 s (bands at 385 k-points) and 13 s (bands at 320 k-points) on 16 vCPUs (AMD EPYC).", "BoltzTraP2, band interpolation and Boltzmann transport, 2 runs (4 atoms): 22 s (10 bands, 150 irreducible k-points) and 28 s (11 bands, 385 irreducible k-points) on 4 vCPUs (AMD EPYC).", "Together these used 11 vCPU-minutes."]}}